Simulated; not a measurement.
{"formula": "BeBr2", "space_group": "Ibam", "property": "an error bar on a formation energy", "method": {"name": "BEEF-vdW's ensemble, starting from the crystal as relaxed in r²SCAN+rVV10", "program": "VASP 6.6.1", "settings": {"compare": "elements"}, "run_in": "BEEF-vdW", "as_run": ["Energies in BEEF-vdW, by VASP. Each spread is one standard deviation over its ensemble of functionals, with the structures and densities held.", "The crystal was relaxed again in BEEF-vdW, and its volume grew by 15.8%."], "by_quantity": ["formation energy: BEEF-vdW, with its ensemble's spread"], "in_general": "The crystal, its elements and competing phases are relaxed in BEEF-vdW, a trained functional with an ensemble of variants (Wellendorff et al., 2012). Of our 124 nonmagnetic compounds, 65% had a measured enthalpy within one spread. BEEF-vdW's formation enthalpies were 0.18 eV per atom too shallow for insulators, 0.12 for carbides, nitrides and borides, and about right for intermetallics. The spread misses errors that all variants share, as in NiO. VASP gives the energies, their parts, forces and stresses, and ASE makes the ensemble's members from the parts. Our own scripts step the structures to their minima, take differences between phases, and work out the members' spread and shares."}, "notes": ["Energies in BEEF-vdW, by VASP. Each spread is one standard deviation over its ensemble of functionals, with the structures and densities held.", "It wasn't set against any competing phase."], "caution": "Some of these results are doubtful; see the notes after them.", "structure": {"cell": {"a": 5.492, "b": 10.362, "c": 5.52}, "sites": [["Be", "4a", 0, 0, 0.25], ["Br", "8j", 0.2185, 0.1162, 0]], "relaxed_in": "r²SCAN+rVV10", "starting_structure": "a measured one from the Crystallography Open Database"}, "values": {"formation_energy_in_BEEF-vdW_in_eV_per_atom": "-1.029 (relaxed again to an a axis 7% longer than its ground state's)", "spread_of_the_formation_energy_over_BEEF-vdW's_ensemble_in_eV_per_atom": "0.126 (relaxed again to an a axis 7% longer than its ground state's)"}, "notes_on_the_results": {"notes": ["The crystal was relaxed again in BEEF-vdW, and its volume grew by 15.8%.", "Formation energy: −1.029 eV per atom, with a spread of 0.126, from hcp Be (space group P6_3/mmc) and solid Br₂ (space group Cmce).", "In BEEF-vdW the crystal relaxed again to an a axis 7% longer than its ground state's. So a difference from a value for the ground state's structure may be partly the structure's."], "on_the_method": {"uncertainty_of_the_calculation": {"formation energy": "0.13 eV per atom"}}}, "run_times": {"this_calculation": ["VASP, BEEF-vdW single point (6 atoms, 32 k-points, light settings): 14 s on 16 vCPUs (Intel Xeon).", "The learned potential PET-OMat, finite-difference Hessian to precondition DFT's relaxation, 3 runs (6 atoms): 7 to 10 s each on 4 vCPUs (AMD EPYC), summing to 26 s.", "VASP, BEEF-vdW relaxation, 3 runs (6 atoms): from 86 s (32 k-points, 3 steps) to 1.9 min (32 k-points, 8 steps) on 16 vCPUs, summing to 5.2 min.", "VASP, BEEF-vdW single point with its error ensemble, 3 runs: from 12 s (2 atoms, 7,935 k-points) to 35 s (6 atoms, 128 k-points) on 16 vCPUs (AMD EPYC), summing to 77 s.", "Together these used 1.8 vCPU-hours."]}}